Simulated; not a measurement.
{"formula": "BaWF6", "space_group": "C2/m", "property": "magnetic ordering temperature, exchange couplings and magnons", "method": {"name": "r²SCAN+U (U = 3 eV on W) fit to collinear orders' energies, with a classical Monte Carlo", "program": "The DFT code and UppASD 6.0.2", "known_error": "On oxides and fluorides with a U it was mostly too low, and came within a quarter of the measured ordering temperature for 7 of 9 in our first test but only 1 of 11 in a second, where it gave 0.1 to 2 times the measured one, and it was far too high for a ferromagnetic iodide."}, "notes": ["These values belong to the calculated collinear order, which may well not be the real one, and another order would have others.", "The couplings are from the energies of collinear orders, with the relaxed crystal held. 20 runs were made, in cells of up to 32 atoms. The k-meshes have 18 to 45 points.", "The model leaves out anisotropy, which can hold a collinear order against a small gain.", "The Curie–Weiss temperature is much rougher than an ordering temperature, and can have the wrong sign where couplings compete.", "A coupling's neighbours are the number of such pairs that an atom of its first site has, on average.", "With the same couplings, quantum spins S would have mean-field and Curie–Weiss temperatures (S + 1)/S times as large as these classical ones.", "With a U the couplings and magnons may still be too strong. Classical spins order too low, which can hide that in the temperature.", "The values leave out spin–orbit coupling.", "The remaining notes are on the crystal's structure and ground state.", "The gap in r²SCAN+U may be too narrow, but a U on Mo or W can also open a gap in a crystal that is really a metal.", "The magnetic orders were compared without spin–orbit coupling, which is strong on W, and can change which is lowest.", "r²SCAN+U can choose the wrong magnetic order, or give one to a crystal that really has none.", "With a U, an order of the d orbitals can distort a crystal far more than it really does."], "caution": "Some of these results are doubtful; see the notes after them.", "values": {"curie_temperature_K": null, "mean_field_temperature_K": null, "curie_weiss_temperature_K": 1.1, "model_keeps_the_order": false, "magnon_bandwidth_meV": null, "mean_spins_with_what_they_induce_μB": {"W": 2.0}, "chief_couplings": [{"pair": "W–W", "distance_Å": 4.79, "neighbours": 2, "J_meV": -0.06}, {"pair": "W–W", "distance_Å": 5.09, "neighbours": 4, "J_meV": 0.1}, {"pair": "W–W", "distance_Å": 6.53, "neighbours": 4, "J_meV": 0.01}, {"pair": "W–W", "distance_Å": 7.42, "neighbours": 4, "J_meV": 0.0}, {"pair": "W–W", "distance_Å": 7.49, "neighbours": 2, "J_meV": -0.01}, {"pair": "W–W", "distance_Å": 7.62, "neighbours": 2, "J_meV": 0.0}]}, "structure": {"cell": {"a": 6.744, "b": 7.621, "c": 4.789, "beta": 101.02}, "sites": [["Ba", "2a", 0, 0, 0], ["W", "2d", 0, 0.5, 0.5], ["F", "4i", 0.2111, 0, 0.5643], ["F", "8j", 0.1077, 0.3231, 0.7836]], "relaxed_in": "r²SCAN+U (U = 3 eV on W)", "starting_structure": "a calculated one, made by putting other elements into a structure from the Materials Project or the Crystallography Open Database and relaxing it with the learned potential PET-OMat"}, "ground_state": {"method": "r²SCAN+U", "program": "dft", "energy_above_hull_meV_per_atom": 0, "magnetic_order": "ferromagnetic", "kind_of_order_is_decided_in_this_method": false}, "notes_on_the_results": {"notes": ["They are fitted to E = −Σ J e·e over pairs of unit vectors, so a positive J favours parallel spins. There are 7 couplings, out to 7.6 Å, which take in those of longer bonds. Of the couplings, 1 is too small to tell from none, and taken as none. The fit misses the energies by 0.00 meV per spin, where those energies span 0.52 meV per spin. One of the orders lies 0.09 meV per spin below the calculated order.", "All of one atom's couplings add up to: W +0.29 meV.", "Cooled in UppASD, the model ends in another collinear order, 0.09 meV per spin below this order. That gain is 37.8% of the cooled state's energy. In that state the W–W pairs at 4.79 Å that are parallel in this order have a mean cosine of −1.00, and the W–W pairs at 6.53 Å that are parallel in this order have a mean cosine of −1.00.", "In a classical Monte Carlo (UppASD) the cooled state orders at 1.3 K, against 1.8 K in mean field. Since that state isn't the collinear order that was calculated, neither of its temperatures is given as a value.", "The remaining notes are on the crystal's structure and ground state.", "The crystal's relaxation began in space group R-3m with 8 atoms in the primitive cell, and didn't keep that symmetry.", "Learned potentials relaxed some other structures of this formula and put them higher, and DFT didn't calculate them, so one may still be lower.", "The lowest calculated mixture of competing phases rests on the fitted energy of W, with which that metal's compounds are usually off by 0.1 eV for each of its atoms, and seldom by over 0.3. Alloys and other metal-rich compounds of W are left out in r²SCAN+U, and one of them might lower the mixture.", "The magnetic order is undecided, since the lowest states are too close to rank with confidence.", "The gap depends on the order: in r²SCAN+U and on the same k-points, another state, with opposed spins and no net moment, has a gap that is 0.05 eV wider."]}, "run_times": {"this_property": ["r²SCAN+U single point, 6 runs (16 atoms, spin-polarised): from 11 s (45 k-points) to 16 s (36 k-points) on 4 vCPUs (AMD EPYC), summing to 80 s.", "r²SCAN+U single point, 14 runs (spin-polarised): from 8 s (16 atoms, 40 k-points) to 23 s (32 atoms, 30 k-points) on 16 vCPUs (AMD EPYC), summing to 3.5 min.", "UppASD, classical Heisenberg Monte Carlo temperature scan with the model's ground state (1 spin and 9 couplings per cell, supercells of some thousands of spins): 35 s on 16 vCPUs (AMD EPYC).", "Together these used 71 vCPU-minutes."]}}